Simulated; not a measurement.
{"formula": "Ba0.25Sr0.75Cu2O2", "space_group": "I4_1/amd", "property": "random alloy", "of": {"alloy": "Ba1-xSrxCu2O2", "x": 0.75}, "method": {"name": "r²SCAN on a special quasirandom cell of 120 atoms, at 0 K and without the entropy of mixing; the gap is HSE06's without spin–orbit coupling, self-consistent on one k-point, plus what a dense mesh adds in the end members, and with degenerate band edges averaged", "program": "The DFT code, and icet 4.0 for the arrangement", "known_error": "In our tests on 80 compounds of Cu or Ag, HSE06 missed the measured gap by 0.35 eV on average, and was usually too narrow."}, "notes": ["The gap with spin–orbit coupling is HSE06's, less the 0.04 eV that the coupling takes from the end members' gaps in r²SCAN, in proportion.", "In our tests two codes' mixing energies differed by up to 1.3 meV per atom, which here would be 0.03 eV in the interaction parameter.", "The distances are means over each shared site's 6 nearest atoms.", "The formation energy is relative to bcc Ba, fcc Sr (ferromagnetic in r²SCAN, unlike the real metal; the moments lower that metal by about 8 meV per Sr atom), fcc Cu and O₂ molecules.", "r²SCAN binds monovalent Cu in oxides too weakly against divalent Cu and the metal, by about 0.1 eV for each Cu atom in our test against measurement. So it makes Cu₂O unstable against CuO and Cu, though the real one is stable."], "caution": "Some of these results are doubtful; see the notes after them.", "structure": {"origin_choice": 2, "cell": {"a": 5.534, "c": 9.834}, "sites": [[{"Ba": 0.25, "Sr": 0.75}, "4a", 0, 0.75, 0.125], ["Cu", "8d", 0, 0, 0.5], ["O", "8e", 0, 0.25, 0.1284]], "relaxed_in": "r²SCAN", "starting_structure": "one between the relaxed BaCu2O2 and SrCu2O2, both begun in the structure of BaCu2O2, which is a measured one from the Crystallography Open Database"}, "values": {"band_gap_eV": 3.05, "band_gap_with_spin_orbit_eV": 3.01, "gap_type": null, "bowing_at_this_x_eV": null, "end_members_gaps_in_this_structure_eV": {"BaCu2O2": 2.58, "SrCu2O2": 3.19}, "mixing_energy_meV_per_atom": 2.6, "interaction_parameter_eV_per_shared_site": 0.069, "formation_energy_eV_per_atom": -1.514, "density_g_per_cm3": 5.71, "volume_Å3_per_atom": 15.06, "volume_above_vegards_law_percent": 0.1, "mean_nearest_neighbour_distances_Å": {"Ba–O": 2.78, "Sr–O": 2.64}}, "ground_state": {"method": "r²SCAN", "program": "dft", "energy_above_hull_meV_per_atom": 24}, "notes_on_the_results": {"notes": ["The valence top has only 13% of its weight at Γ, unlike an end member's, so the gap counts as neither direct nor indirect. It may be narrower in a larger cell.", "The bowing has no value, since a band edge is unlike the end members'. Taken as they stand, the gaps would give −0.09 eV.", "Among measured and predicted phases the hull is of SrCuO2 (Cmcm), BaCu2O2 (I4_1/amd) and Cu, and lies 21 meV per atom below the end members in this structure, from which the mixing energy is taken.", "The structure is the supercell's average, in BaCu2O2's symmetry, and the atoms lie up to 0.21 Å from its sites. A learned potential took the relaxation's first steps, and DFT finished it."]}, "run_times": {"this_property": ["r²SCAN single point, 2 runs (10 atoms): 9 s (75 k-points, spin-polarised) and 14 s (245 k-points) on 4 vCPUs (Intel Xeon).", "r²SCAN relaxation (10 atoms, 75 k-points, 4 steps): 8 s on 4 vCPUs (Intel Xeon Platinum 8375C).", "r²SCAN single point with band energies, 2 runs (10 atoms, 75 k-points): 5 s (bands at 3 k-points) and 8 s (bands at 59 k-points) on 4 vCPUs.", "The learned potential PET-MAD, first guess at the structure, which DFT may not use (10 atoms): 11 s on 4 vCPUs (AMD EPYC).", "r²SCAN single point, 4 runs (10 atoms): from 7 s (75 k-points, spin-polarised) to 15 s (96 k-points) on 4 vCPUs (AMD EPYC), summing to 42 s.", "r²SCAN relaxation (10 atoms, 75 k-points, 4 steps): 6 s on 4 vCPUs (AMD EPYC).", "r²SCAN relaxation (120 atoms, 2×2×2 k-mesh, 4 steps): 2.6 min on 16 vCPUs (AMD EPYC).", "r²SCAN single point with band energies, 4 runs (10 atoms): from 5 s (75 k-points, bands at 3 k-points) to 9 s (75 k-points, bands at 61 k-points) on 4 vCPUs (AMD EPYC), summing to 25 s.", "r²SCAN single point with band energies (120 atoms, 1 k-point, bands at 1 k-point): 26 s on 16 vCPUs (AMD EPYC).", "The learned potential PET-MAD, relaxations of the shaken end members, with the choice of their supercell (120 atoms): 61 s on 4 vCPUs (AMD EPYC).", "HSE06 single point with band energies, 4 runs (10 atoms, bands at 1 k-point): from 12 s (12 k-points) to 15 s (75 k-points) on 16 vCPUs (AMD EPYC), summing to 54 s.", "icet and the learned potential PET-MAD, search for a special quasirandom structure, and its relaxation to start DFT from (120 atoms): 98 s on 4 vCPUs (AMD EPYC).", "r²SCAN+SOC single point with band energies, 2 runs (10 atoms, 12 k-points, bands at 1 k-point): 12 s each on 4 vCPUs (AMD EPYC).", "HSE06 single point with unfolded bands (120 atoms, 1 k-point, bands at 1 k-point): 17 min on 32 vCPUs (AMD EPYC).", "Together these used 11 vCPU-hours.", "Its runs, timed or not, include those on its pure end members."]}}